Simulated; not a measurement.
{"formula": "V6Mn5Co", "space_group": "Immm", "property": "electric field gradients and quadrupole couplings", "method": {"name": "r²SCAN", "program": "dft", "known_error": "In our tests on 74 crystals, none a known magnet or with a U, 83 quadrupole couplings lay typically 10% from the measured ones, but small ones can be far off, and in four salts with nearly degenerate d orbitals Fe's Mössbauer splittings were mostly 1.6 to 3 times too large."}, "notes": ["The gradients are for atoms at rest. Vzz is the tensor's principal value of largest size. A coupling is the size of eQVzz/h, for the isotope's tabulated quadrupole moment Q (Stone, IAEA, INDC(NDS)-0833, 2021). A site's number counts its element's sites in the structure's order.", "The gradients are those of the magnetic state, whose order, uneven filling of the orbitals or slight distortion can give a site a gradient or an asymmetry that the structure's symmetry forbids. Where it makes a site's atoms differ, the largest is given. An NQR line leaves out the hyperfine field of that order, which would split it.", "The remaining notes are on the crystal's structure and ground state.", "r²SCAN puts the magnetic metals Cr, Fe and Co too low in energy beside many of their compounds, so one that has been made can seem unstable, most of all where that element is among its competing phases.", "r²SCAN can give a metal moments that are too large, or that the real one lacks, and can choose the wrong order.", "r²SCAN's large moments on V made several metals' volumes over 5% too large in our tests."], "caution": "Some of these results are doubtful; see the notes after them.", "values": {"sites": {"V1": {"Vzz_1e21_V_per_m2": -0.34, "asymmetry": 0.84, "Vzz_axis": "along c", "isotope": "51V", "quadrupole_coupling_size_MHz": 0.43, "highest_NQR_line_MHz": 0.085}, "V2": {"Vzz_1e21_V_per_m2": 0.55, "asymmetry": 0.26, "Vzz_axis": "along its bonds to Co and Mn", "isotope": "51V", "quadrupole_coupling_size_MHz": 0.687, "highest_NQR_line_MHz": 0.146}, "Mn1": {"Vzz_1e21_V_per_m2": 0.28, "asymmetry": 0.25, "isotope": "55Mn", "quadrupole_coupling_size_MHz": 2.2, "highest_NQR_line_MHz": 0.653}, "Mn2": {"Vzz_1e21_V_per_m2": -0.12, "asymmetry": 0.43, "isotope": "55Mn", "quadrupole_coupling_size_MHz": 0.963, "highest_NQR_line_MHz": 0.279}, "Mn3": {"Vzz_1e21_V_per_m2": 0.12, "asymmetry": 0.11, "isotope": "55Mn", "quadrupole_coupling_size_MHz": 0.955, "highest_NQR_line_MHz": 0.286}, "Co": {"Vzz_1e21_V_per_m2": -0.18, "asymmetry": 0.34, "isotope": "59Co", "quadrupole_coupling_size_MHz": 1.84, "highest_NQR_line_MHz": 0.389}}}, "structure": {"cell": {"a": 4.158, "b": 5.905, "c": 12.482}, "sites": [["V", "4g", 0, 0.2514, 0], ["V", "8l", 0, 0.2491, 0.3344], ["Mn", "2b", 0, 0.5, 0.5], ["Mn", "4i", 0, 0, 0.1673], ["Mn", "4j", 0.5, 0, 0.3355], ["Co", "2c", 0.5, 0.5, 0]], "relaxed_in": "r²SCAN", "starting_structure": "a calculated one from the Alexandria database"}, "ground_state": {"method": "r²SCAN", "program": "dft", "energy_above_hull_meV_per_atom": 43, "magnetic_order": "ferrimagnetic", "kind_of_order_is_decided_in_this_method": false}, "notes_on_the_results": {"notes": ["By Löwdin's projections, V1's d orbitals hold 3.95 electrons, and dxy + dx²−y² − (dxz + dyz)/2 − dz² is −0.03, with z along the axis of Vzz; V2's d orbitals hold 3.94 electrons, and dxy + dx²−y² − (dxz + dyz)/2 − dz² is +0.04, with z along the axis of Vzz. These counts move charge from anions to cations, so they compare only between sites with like neighbours, and to about 0.03 electron. A positive imbalance makes Vzz more positive, but uneven p orbitals, which aren't counted, often outweigh it.", "At Mn1, Mn2, Mn3 and Co, a coarser mesh of k-points may change the gradient by up to a quarter, or by 0.04 × 10²¹ V/m² where it is small.", "Where the asymmetry is near 1, Vzz's sign and axis say little.", "The remaining notes are on the crystal's structure and ground state.", "The magnetic order is undecided, since the lowest states are too close to rank with confidence."]}, "run_times": {"this_property": ["r²SCAN single point with electric field gradients, 2 runs (12 atoms, spin-polarised): 49 s (560 k-points) and 78 s (1,125 k-points) on 16 vCPUs (AMD EPYC).", "r²SCAN single point (12 atoms, 560 k-points, spin-polarised): 69 s on 16 vCPUs (AMD EPYC).", "Together these used 52 vCPU-minutes."]}}